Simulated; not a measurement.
{"formula": "SrO", "space_group": "Fm-3m", "property": "a U for most anions' p and metals' d shells, and the gap", "method": {"name": "ACBN0, starting from the crystal as relaxed in r²SCAN", "program": "Octopus 16.4; Quantum ESPRESSO 7.5", "run_in": "PBEsol+U by ACBN0", "as_run": ["Octopus calculated a U, less its J, for each shell below, from its own orbitals and occupations by ACBN0, self-consistently in PBEsol, without spin or spin–orbit coupling and with no atom moved."], "by_quantity": ["band gap: PBEsol with ACBN0's U's"], "in_general": "ACBN0 gives most anions' p shells and most metals' filled or filling d shells a U, from their Hartree–Fock energy, self-consistently in PBEsol without spin–orbit coupling. Its orbitals aren't orthogonalised, which can change gaps by 1 eV. A magnet starts from its ground state's order, and its orbitals' states aren't searched. On 67 crystals, four magnetic, our tests missed measured gaps by 0.5 eV on average, and by up to 2.4. Octopus calculates the U's and the bands, and Quantum ESPRESSO checks the gap with the same U's. Our own scripts read the gaps from them."}, "notes": ["Octopus calculated a U, less its J, for each shell below, from its own orbitals and occupations by ACBN0, self-consistently in PBEsol, without spin or spin–orbit coupling and with no atom moved.", "Hubbard U: O 2p 8.32 eV. No other shell gets one. A state counts towards a U by its share on that shell, so the U is smaller, often by half, where the shell's band mixes with another.", "The band edges were sought on the k-mesh, and at the ground state's own edges and nearest valleys."], "values": {"band_gap_by_ACBN0_in_eV": 5.63, "mean_U_of_the_most_electronegative_anion's_p_shell_by_ACBN0_in_eV": 8.3}, "structure": {"cell": {"a": 5.16}, "sites": [["Sr", "4a", 0, 0, 0], ["O", "4b", 0.5, 0.5, 0.5]], "relaxed_in": "r²SCAN", "starting_structure": "a measured one from the Crystallography Open Database"}, "notes_on_the_results": {"notes": ["Band gap: those U's give 5.63 eV (Quantum ESPRESSO, which checks it, gives 5.64 eV). It is indirect, and the least direct one is 5.76 eV. In plain PBEsol, on the same structure, the gap is 3.21 eV."]}, "run_times": {"this_calculation": ["Octopus, PBEsol ACBN0 self-consistent DFT+U ground state with a second run without U (2 atoms, 4×4×4 k-mesh, 22×22×22 real-space grid): 30 s on 16 vCPUs (AMD EPYC)."]}}